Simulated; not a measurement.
{"formula": "ZnGeAs2", "space_group": "I-42d", "property": "surface energy and band edges", "of": {"face": "(1 0 1)", "terminations": ["half a plane of As, with Zn at 0.63 Å, As at 1.27 Å and Ge at 1.90 Å beneath it as cut", "half a plane of As, with Zn at 0.63 Å, As at 1.27 Å and Ge at 1.90 Å beneath it as cut"]}, "method": {"name": "r²SCAN on a slab, with HSE06 for the band edges that are marked so", "program": "dft", "known_error": "In our tests on ten faces, ionisation energies were on average 0.4 eV off in HSE06 and 0.8 in r²SCAN, and up to 1.1 and 1.7 too low (MgO), and seven faces' affinities 0.3 and 0.4 eV off on average, and up to 0.9 and 1.2; the surface energy is untested."}, "notes": ["The band edges are the crystal's own, and leave out the face's states in the gap, which either side may hold.", "The cut leaves half of one plane on each side, and a face that ends in a whole plane can have very different values.", "The cut breaks 8.4 Zn–As (2.45 Å) and 2.8 Ge–As (2.44 Å) bonds per nm², for the two new faces together.", "The slab's two sides end in the same planes, but their atoms may lie differently, so its energy and stress are their means, and any pair of numbers has one for each.", "The slab is bare and stoichiometric. A learned potential (PET-OMat) chose its cut and starting positions, from which r²SCAN relaxed it, with its middle held. A reconstruction may have been missed."], "caution": "Some of these results are doubtful; see the notes after them.", "values": {"mean_surface_energy_J_per_m2": 0.79, "ionisation_energy_eV": [4.68, 4.58], "electron_affinity_eV": [4.08, 3.98], "ionisation_energy_hse06_eV": [4.84, 4.73], "electron_affinity_hse06_eV": [3.8, 3.69], "empty_surface_states_below_conduction_bottom_eV": 0.21, "mean_tensile_surface_stress_averaged_over_directions_N_per_m": 1.9, "outer_atoms_move_out_from_slab_middle_A": [{"As": -0.25}, {"As": -0.13}]}, "measured": ["Measured on ZnGeAs2 (chalcopyrite, I-42d): electron affinity 4.2 eV."], "structure": {"cell": {"a": 5.672, "c": 11.203}, "sites": [["Zn", "4a", 0, 0, 0], ["Ge", "4b", 0, 0, 0.5], ["As", "8d", 0.2509, 0.25, 0.125]], "relaxed_in": "r²SCAN", "starting_structure": "a measured one from the Crystallography Open Database", "slab": {"atoms": 64, "thickness_A": 20.2, "surface_cell": {"a": 6.89, "b": 10.57, "gamma": 102.1}}}, "ground_state": {"method": "r²SCAN", "program": "dft", "energy_above_hull_meV_per_atom": 0, "magnetic_order": "none"}, "notes_on_the_results": {"notes": ["Relaxing forms new Zn–Ge bonds of 2.49 Å.", "It moves Zn atoms by up to 2.2 Å, so the values are of a face that has rearranged, and may no longer end as it was cut.", "Another cut of this face gives 0.89 J/m², as the mean of its two sides.", "Another cut of this face gives 0.77 J/m².", "The remaining notes are on the crystal's structure and ground state.", "Only estimates put some other structures of this formula higher, so one may still be lower. They rest partly on a stored DFT result in the DFT code's r²SCAN+rVV10, shifted by a fit to the scale of the DFT code's r²SCAN, and partly on a structure that a learned potential relaxed, and DFT didn't.", "At its size, the gap in r²SCAN is typically 20 to 40% too narrow, by our tests, and can be under half the real one."]}, "run_times": {"this_property": ["The learned potential PET-OMat, screening and relaxations of candidate slabs, 3 runs (at most 128 atoms): from 63 s (1 face) to 3.5 min (13 faces) on 16 vCPUs, summing to 5.7 min.", "r²SCAN relaxation in a fixed cell, 11 runs (cell with vacuum): from 2.1 min (24 atoms, 16 k-points, 3 steps) to 42 min (48 atoms, 12 k-points, 17 steps) on 16 vCPUs, summing to 2.4 h.", "r²SCAN single point, 23 runs: from 11 s (24 atoms, 12 k-points, cell with vacuum) to 65 min (64 atoms, 48 k-points, cell with vacuum) on 16 vCPUs, summing to 2.3 h.", "r²SCAN single point, 7 runs: from 12 s (8 atoms, 175 k-points) to 94 s (8 atoms, 1,040 k-points) on 4 vCPUs (AMD EPYC), summing to 4.3 min.", "r²SCAN single point with band energies, 4 runs (cell with vacuum): from 4.4 min (40 atoms, 25 k-points, bands at 20 k-points) to 20 min (64 atoms, 15 k-points, bands at 18 k-points) on 16 vCPUs, summing to 47 min.", "r²SCAN single point with band energies, 2 runs (8 atoms, bands at 1 k-point): 4 s (75 k-points) and 6 s (5×5×5 k-mesh) on 4 vCPUs (AMD EPYC).", "HSE06 single point with band energies (8 atoms, 75 k-points, bands at 2 k-points): 97 s on 16 vCPUs (Intel Xeon).", "HSE06 single point, 4 runs (cell with vacuum): from 3.0 min (24 atoms, 9 k-points) to 1.8 h (48 atoms, 6 k-points) on 16 vCPUs, summing to 3.1 h.", "HSE06 single point (48 atoms, 6 k-points, cell with vacuum): 53 min on 32 vCPUs (Intel Xeon).", "Together these used 168 vCPU-hours.", "These runs were for 6 cuts of its faces together."]}}